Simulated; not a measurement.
{"series": "on β-Si₃N₄(0001) with 6.0 NH₂ and 6.0 NH per nm²: first SiH₂(NEt₂)₂ binds at N–H and loses NEt₂ as HNEt₂; and in this step the radical R takes a hydrogen from the grafted group's central atom", "what_changes": "the radical R", "about": "These values are gathered from the members' own records, and the series may have further members that aren't given here. A pair of members is compared in the methods that have both. The methods disagree on it if two put it in opposite orders, each by more than any stated margin, and it's otherwise too close to tell if one is within that margin. Signs are counted likewise. A percentage is null where the mean size is within the margin. Agreement between methods doesn't show that they're right.", "quantities": [{"quantity": "the barrier from the lowest earlier minimum on the surface to the saddle, in eV", "methods_and_checks": ["Plane-wave PAW DFT on slabs in VASP 6.6.1, with no zero-point terms. A learned potential proposed the structures, r²SCAN+rVV10 converged them, and any other method is a single point on those. This sort of step hasn't been checked against measurements. Where 17 of our saddles' energies from the gas were set against experiments, mostly for small molecules on silicon and metals, r²SCAN+rVV10 was off by 0.38 eV on average (70% of their mean size), and too low in 16. On the same structures the error was 0.30 eV (55%) in rev-vdW-DF2, 0.28 eV (51%) in RPBE. These checks, and any counts of repeated searches, are from calculations in our DFT code, another code. On our DFT code's structures for 81 cases, VASP's barriers and energies differed from that code's by a mean 0.016 eV in r²SCAN+rVV10 (1.4% of their mean size), by 0.009 eV or less in HSE06-D3(BJ) and RPBE (under 1%), and by 0.031 eV in rev-vdW-DF2 (3%). In the 38 quickest of 64 cases that were repeated whole, r²SCAN+rVV10's values differed by a median 0.013 eV (1%). But three of those searches ended with another path or site, and had values up to fourfold, or 1.5 eV, apart. RPBE has no dispersion term, so can put a state that dispersion binds, as it does a large adsorbed molecule, far too high. The methods' agreement is therefore also counted without it. A value “on a cluster” is a hybrid's on the slab, corrected to the named method on a cluster that is cut from it, and so isn't independent of that hybrid's."], "members": [{"member": "H", "note": "A path with no barrier was found."}, {"member": "N", "note": "Its radical was aimed by rule, with no wider search.", "r²SCAN+rVV10": 0.29, "HSE06-D3(BJ)": 0.32, "rev-vdW-DF2": 0.17, "RPBE": 0.08}, {"member": "NH₂", "note": "Its radical was aimed by rule, with no wider search.", "r²SCAN+rVV10": 0.02, "CCSD(T) on a cluster": 0.19, "HSE06-D3(BJ)": 0.05, "rev-vdW-DF2": -0.07, "RPBE": -0.02, "ωB97M-V on a cluster": 0.16}], "agreement": {"margin": 0.03, "all methods but RPBE and CCSD(T) on a cluster and ωB97M-V on a cluster": {"on_each_member's_sign": {"agree": 1, "disagree": 1}, "on_each_pair's_order": {"agree": 1, "disagree": 0}}, "all methods": {"on_each_member's_sign": {"agree": 1, "disagree": 1}, "on_each_pair's_order": {"agree": 1, "disagree": 0}}, "HSE06-D3(BJ) against r²SCAN+rVV10": {"on_each_member's_sign": {"agree": 1, "disagree": 0, "too_close_to_tell": 1}, "on_each_pair's_order": {"agree": 1, "disagree": 0}, "mean_difference": 0.03, "mean_absolute_difference_as_percent_of_the_mean_size": 19.4, "mean_absolute_difference_in_changes_between_members_as_percent_of_their_mean_size": 0.0}, "rev-vdW-DF2 against r²SCAN+rVV10": {"on_each_member's_sign": {"agree": 1, "disagree": 0, "too_close_to_tell": 1}, "on_each_pair's_order": {"agree": 1, "disagree": 0}, "mean_difference": -0.105, "mean_absolute_difference_as_percent_of_the_mean_size": 67.7, "mean_absolute_difference_in_changes_between_members_as_percent_of_their_mean_size": 11.1}, "RPBE against r²SCAN+rVV10": {"on_each_member's_sign": {"agree": 1, "disagree": 0, "too_close_to_tell": 1}, "on_each_pair's_order": {"agree": 1, "disagree": 0}, "mean_difference": -0.125, "mean_absolute_difference_as_percent_of_the_mean_size": 80.6, "mean_absolute_difference_in_changes_between_members_as_percent_of_their_mean_size": 63.0}}}, {"quantity": "the largest rise on the whole way from the reactants to the products, any desorption included, in eV", "methods_and_checks": ["Plane-wave PAW DFT on slabs in VASP 6.6.1, with no zero-point terms. A learned potential proposed the structures, r²SCAN+rVV10 converged them, and any other method is a single point on those. This sort of step hasn't been checked against measurements. Where 17 of our saddles' energies from the gas were set against experiments, mostly for small molecules on silicon and metals, r²SCAN+rVV10 was off by 0.38 eV on average (70% of their mean size), and too low in 16. On the same structures the error was 0.30 eV (55%) in rev-vdW-DF2, 0.28 eV (51%) in RPBE. These checks, and any counts of repeated searches, are from calculations in our DFT code, another code. On our DFT code's structures for 81 cases, VASP's barriers and energies differed from that code's by a mean 0.016 eV in r²SCAN+rVV10 (1.4% of their mean size), by 0.009 eV or less in HSE06-D3(BJ) and RPBE (under 1%), and by 0.031 eV in rev-vdW-DF2 (3%). In the 38 quickest of 64 cases that were repeated whole, r²SCAN+rVV10's values differed by a median 0.013 eV (1%). But three of those searches ended with another path or site, and had values up to fourfold, or 1.5 eV, apart. RPBE has no dispersion term, so can put a state that dispersion binds, as it does a large adsorbed molecule, far too high. The methods' agreement is therefore also counted without it. A value “on a cluster” is a hybrid's on the slab, corrected to the named method on a cluster that is cut from it, and so isn't independent of that hybrid's."], "members": [{"member": "H", "note": "No saddle was found. Its radical was aimed by rule, with no wider search.", "r²SCAN+rVV10": 0.06, "CCSD(T) on a cluster": 0.07, "HSE06-D3(BJ)": 0.09, "rev-vdW-DF2": 0.07, "RPBE": 0.0, "ωB97M-V on a cluster": 0.06}, {"member": "N", "note": "Its radical was aimed by rule, with no wider search.", "r²SCAN+rVV10": 0.42, "HSE06-D3(BJ)": 0.33, "rev-vdW-DF2": 0.38, "RPBE": 0.16}, {"member": "NH₂", "note": "Its radical was aimed by rule, with no wider search.", "r²SCAN+rVV10": 0.33, "CCSD(T) on a cluster": 0.29, "HSE06-D3(BJ)": 0.33, "rev-vdW-DF2": 0.33, "RPBE": 0.09, "ωB97M-V on a cluster": 0.29}], "agreement": {"margin": 0.03, "all methods but CCSD(T) on a cluster and RPBE and ωB97M-V on a cluster": {"on_each_member's_sign": {"agree": 3, "disagree": 0}, "on_each_pair's_order": {"agree": 2, "disagree": 0, "too_close_to_tell": 1}}, "all methods": {"on_each_member's_sign": {"agree": 2, "disagree": 0, "too_close_to_tell": 1}, "on_each_pair's_order": {"agree": 2, "disagree": 0, "too_close_to_tell": 1}}, "HSE06-D3(BJ) against r²SCAN+rVV10": {"on_each_member's_sign": {"agree": 3, "disagree": 0}, "on_each_pair's_order": {"agree": 2, "disagree": 0, "too_close_to_tell": 1}, "mean_difference": -0.02, "mean_absolute_difference_as_percent_of_the_mean_size": 14.8, "mean_absolute_difference_in_changes_between_members_as_percent_of_their_mean_size": 33.3}, "rev-vdW-DF2 against r²SCAN+rVV10": {"on_each_member's_sign": {"agree": 3, "disagree": 0}, "on_each_pair's_order": {"agree": 3, "disagree": 0}, "mean_difference": -0.01, "mean_absolute_difference_as_percent_of_the_mean_size": 6.2, "mean_absolute_difference_in_changes_between_members_as_percent_of_their_mean_size": 13.9}, "RPBE against r²SCAN+rVV10": {"on_each_member's_sign": {"agree": 2, "disagree": 0, "too_close_to_tell": 1}, "on_each_pair's_order": {"agree": 3, "disagree": 0}, "mean_difference": -0.187, "mean_absolute_difference_as_percent_of_the_mean_size": 69.1, "mean_absolute_difference_in_changes_between_members_as_percent_of_their_mean_size": 55.6}, "CCSD(T) on a cluster against r²SCAN+rVV10": {"on_each_member's_sign": {"agree": 2, "disagree": 0}, "on_each_pair's_order": {"agree": 1, "disagree": 0}, "mean_difference": -0.015, "mean_absolute_difference_as_percent_of_the_mean_size": 12.8, "mean_absolute_difference_in_changes_between_members_as_percent_of_their_mean_size": 18.5}, "ωB97M-V on a cluster against r²SCAN+rVV10": {"on_each_member's_sign": {"agree": 2, "disagree": 0}, "on_each_pair's_order": {"agree": 1, "disagree": 0}, "mean_difference": -0.02, "mean_absolute_difference_as_percent_of_the_mean_size": 10.3, "mean_absolute_difference_in_changes_between_members_as_percent_of_their_mean_size": 14.8}}}, {"quantity": "the saddle's energy from the gas, in eV", "methods_and_checks": ["Plane-wave PAW DFT on slabs in VASP 6.6.1, with no zero-point terms. A learned potential proposed the structures, r²SCAN+rVV10 converged them, and any other method is a single point on those. This sort of step hasn't been checked against measurements. Where 17 of our saddles' energies from the gas were set against experiments, mostly for small molecules on silicon and metals, r²SCAN+rVV10 was off by 0.38 eV on average (70% of their mean size), and too low in 16. On the same structures the error was 0.30 eV (55%) in rev-vdW-DF2, 0.28 eV (51%) in RPBE. These checks, and any counts of repeated searches, are from calculations in our DFT code, another code. On our DFT code's structures for 81 cases, VASP's barriers and energies differed from that code's by a mean 0.016 eV in r²SCAN+rVV10 (1.4% of their mean size), by 0.009 eV or less in HSE06-D3(BJ) and RPBE (under 1%), and by 0.031 eV in rev-vdW-DF2 (3%). In the 38 quickest of 64 cases that were repeated whole, r²SCAN+rVV10's values differed by a median 0.013 eV (1%). But three of those searches ended with another path or site, and had values up to fourfold, or 1.5 eV, apart. RPBE has no dispersion term, so can put a state that dispersion binds, as it does a large adsorbed molecule, far too high. The methods' agreement is therefore also counted without it. A value “on a cluster” is a hybrid's on the slab, corrected to the named method on a cluster that is cut from it, and so isn't independent of that hybrid's."], "members": [{"member": "H", "note": "A path with no barrier was found."}, {"member": "N", "note": "Its radical was aimed by rule, with no wider search.", "r²SCAN+rVV10": 0.18, "HSE06-D3(BJ)": 0.25, "rev-vdW-DF2": 0.01, "RPBE": 0.16}, {"member": "NH₂", "note": "Its radical was aimed by rule, with no wider search.", "r²SCAN+rVV10": -0.24, "CCSD(T) on a cluster": -0.02, "HSE06-D3(BJ)": -0.19, "rev-vdW-DF2": -0.39, "RPBE": -0.09, "ωB97M-V on a cluster": -0.07}], "agreement": {"margin": 0.03, "all methods but RPBE and CCSD(T) on a cluster and ωB97M-V on a cluster": {"on_each_member's_sign": {"agree": 1, "disagree": 0, "too_close_to_tell": 1}, "on_each_pair's_order": {"agree": 1, "disagree": 0}}, "all methods": {"on_each_member's_sign": {"agree": 0, "disagree": 0, "too_close_to_tell": 2}, "on_each_pair's_order": {"agree": 1, "disagree": 0}}, "HSE06-D3(BJ) against r²SCAN+rVV10": {"on_each_member's_sign": {"agree": 2, "disagree": 0}, "on_each_pair's_order": {"agree": 1, "disagree": 0}, "mean_difference": 0.06, "mean_absolute_difference_as_percent_of_the_mean_size": 28.6, "mean_absolute_difference_in_changes_between_members_as_percent_of_their_mean_size": 4.8}, "rev-vdW-DF2 against r²SCAN+rVV10": {"on_each_member's_sign": {"agree": 1, "disagree": 0, "too_close_to_tell": 1}, "on_each_pair's_order": {"agree": 1, "disagree": 0}, "mean_difference": -0.16, "mean_absolute_difference_as_percent_of_the_mean_size": 76.2, "mean_absolute_difference_in_changes_between_members_as_percent_of_their_mean_size": 4.8}, "RPBE against r²SCAN+rVV10": {"on_each_member's_sign": {"agree": 2, "disagree": 0}, "on_each_pair's_order": {"agree": 1, "disagree": 0}, "mean_difference": 0.065, "mean_absolute_difference_as_percent_of_the_mean_size": 40.5, "mean_absolute_difference_in_changes_between_members_as_percent_of_their_mean_size": 40.5}}}, {"quantity": "the reaction energy, in eV", "methods_and_checks": ["Plane-wave PAW DFT on slabs in VASP 6.6.1, with no zero-point terms. A learned potential proposed the structures, r²SCAN+rVV10 converged them, and any other method is a single point on those. This sort of step hasn't been checked against measurements. Where 17 of our saddles' energies from the gas were set against experiments, mostly for small molecules on silicon and metals, r²SCAN+rVV10 was off by 0.38 eV on average (70% of their mean size), and too low in 16. On the same structures the error was 0.30 eV (55%) in rev-vdW-DF2, 0.28 eV (51%) in RPBE. These checks, and any counts of repeated searches, are from calculations in our DFT code, another code. On our DFT code's structures for 81 cases, VASP's barriers and energies differed from that code's by a mean 0.016 eV in r²SCAN+rVV10 (1.4% of their mean size), by 0.009 eV or less in HSE06-D3(BJ) and RPBE (under 1%), and by 0.031 eV in rev-vdW-DF2 (3%). In the 38 quickest of 64 cases that were repeated whole, r²SCAN+rVV10's values differed by a median 0.013 eV (1%). But three of those searches ended with another path or site, and had values up to fourfold, or 1.5 eV, apart. RPBE has no dispersion term, so can put a state that dispersion binds, as it does a large adsorbed molecule, far too high. The methods' agreement is therefore also counted without it. A value “on a cluster” is a hybrid's on the slab, corrected to the named method on a cluster that is cut from it, and so isn't independent of that hybrid's."], "members": [{"member": "H", "note": "Its radical was aimed by rule, with no wider search.", "r²SCAN+rVV10": -0.69, "CCSD(T) on a cluster": -0.55, "HSE06-D3(BJ)": -0.58, "rev-vdW-DF2": -0.83, "RPBE": -0.79, "ωB97M-V on a cluster": -0.49}, {"member": "N", "note": "Its radical was aimed by rule, with no wider search.", "r²SCAN+rVV10": 0.31, "HSE06-D3(BJ)": 0.25, "rev-vdW-DF2": 0.18, "RPBE": 0.04}, {"member": "NH₂", "note": "Its radical was aimed by rule, with no wider search.", "r²SCAN+rVV10": -0.83, "CCSD(T) on a cluster": -0.75, "HSE06-D3(BJ)": -0.91, "rev-vdW-DF2": -1.0, "RPBE": -0.98, "ωB97M-V on a cluster": -0.78}], "agreement": {"margin": 0.03, "all methods but CCSD(T) on a cluster and RPBE and ωB97M-V on a cluster": {"on_each_member's_sign": {"agree": 3, "disagree": 0}, "on_each_pair's_order": {"agree": 3, "disagree": 0}}, "all methods": {"on_each_member's_sign": {"agree": 3, "disagree": 0}, "on_each_pair's_order": {"agree": 3, "disagree": 0}}, "HSE06-D3(BJ) against r²SCAN+rVV10": {"on_each_member's_sign": {"agree": 3, "disagree": 0}, "on_each_pair's_order": {"agree": 3, "disagree": 0}, "mean_difference": -0.01, "mean_absolute_difference_as_percent_of_the_mean_size": 13.7, "mean_absolute_difference_in_changes_between_members_as_percent_of_their_mean_size": 16.7}, "rev-vdW-DF2 against r²SCAN+rVV10": {"on_each_member's_sign": {"agree": 3, "disagree": 0}, "on_each_pair's_order": {"agree": 3, "disagree": 0}, "mean_difference": -0.147, "mean_absolute_difference_as_percent_of_the_mean_size": 24.0, "mean_absolute_difference_in_changes_between_members_as_percent_of_their_mean_size": 3.5}, "RPBE against r²SCAN+rVV10": {"on_each_member's_sign": {"agree": 3, "disagree": 0}, "on_each_pair's_order": {"agree": 3, "disagree": 0}, "mean_difference": -0.173, "mean_absolute_difference_as_percent_of_the_mean_size": 28.4, "mean_absolute_difference_in_changes_between_members_as_percent_of_their_mean_size": 14.9}, "CCSD(T) on a cluster against r²SCAN+rVV10": {"on_each_member's_sign": {"agree": 2, "disagree": 0}, "on_each_pair's_order": {"agree": 1, "disagree": 0}, "mean_difference": 0.11, "mean_absolute_difference_as_percent_of_the_mean_size": 14.5, "mean_absolute_difference_in_changes_between_members_as_percent_of_their_mean_size": 42.9}, "ωB97M-V on a cluster against r²SCAN+rVV10": {"on_each_member's_sign": {"agree": 2, "disagree": 0}, "on_each_pair's_order": {"agree": 1, "disagree": 0}, "mean_difference": 0.125, "mean_absolute_difference_as_percent_of_the_mean_size": 16.4, "mean_absolute_difference_in_changes_between_members_as_percent_of_their_mean_size": 107.1}}}, {"quantity": "the adsorption energy, in eV", "methods_and_checks": ["Plane-wave PAW DFT on slabs in VASP 6.6.1, with no zero-point terms. A learned potential proposed the structures, r²SCAN+rVV10 converged them, and any other method is a single point on those. This sort of step hasn't been checked against measurements. Where 17 of our saddles' energies from the gas were set against experiments, mostly for small molecules on silicon and metals, r²SCAN+rVV10 was off by 0.38 eV on average (70% of their mean size), and too low in 16. On the same structures the error was 0.30 eV (55%) in rev-vdW-DF2, 0.28 eV (51%) in RPBE. These checks, and any counts of repeated searches, are from calculations in our DFT code, another code. On our DFT code's structures for 81 cases, VASP's barriers and energies differed from that code's by a mean 0.016 eV in r²SCAN+rVV10 (1.4% of their mean size), by 0.009 eV or less in HSE06-D3(BJ) and RPBE (under 1%), and by 0.031 eV in rev-vdW-DF2 (3%). In the 38 quickest of 64 cases that were repeated whole, r²SCAN+rVV10's values differed by a median 0.013 eV (1%). But three of those searches ended with another path or site, and had values up to fourfold, or 1.5 eV, apart. RPBE has no dispersion term, so can put a state that dispersion binds, as it does a large adsorbed molecule, far too high. The methods' agreement is therefore also counted without it. A value “on a cluster” is a hybrid's on the slab, corrected to the named method on a cluster that is cut from it, and so isn't independent of that hybrid's."], "members": [{"member": "N", "note": "Its radical was aimed by rule, with no wider search.", "r²SCAN+rVV10": -0.11, "HSE06-D3(BJ)": -0.07, "rev-vdW-DF2": -0.16, "RPBE": 0.08}, {"member": "NH₂", "note": "Its radical was aimed by rule, with no wider search.", "r²SCAN+rVV10": -0.26, "CCSD(T) on a cluster": -0.21, "HSE06-D3(BJ)": -0.24, "rev-vdW-DF2": -0.32, "RPBE": -0.07, "ωB97M-V on a cluster": -0.23}], "agreement": {"margin": 0.03, "all methods but RPBE and CCSD(T) on a cluster and ωB97M-V on a cluster": {"on_each_member's_sign": {"agree": 2, "disagree": 0}, "on_each_pair's_order": {"agree": 1, "disagree": 0}}, "all methods": {"on_each_member's_sign": {"agree": 1, "disagree": 1}, "on_each_pair's_order": {"agree": 1, "disagree": 0}}, "HSE06-D3(BJ) against r²SCAN+rVV10": {"on_each_member's_sign": {"agree": 2, "disagree": 0}, "on_each_pair's_order": {"agree": 1, "disagree": 0}, "mean_difference": 0.03, "mean_absolute_difference_as_percent_of_the_mean_size": 16.2, "mean_absolute_difference_in_changes_between_members_as_percent_of_their_mean_size": 13.3}, "rev-vdW-DF2 against r²SCAN+rVV10": {"on_each_member's_sign": {"agree": 2, "disagree": 0}, "on_each_pair's_order": {"agree": 1, "disagree": 0}, "mean_difference": -0.055, "mean_absolute_difference_as_percent_of_the_mean_size": 29.7, "mean_absolute_difference_in_changes_between_members_as_percent_of_their_mean_size": 6.7}, "RPBE against r²SCAN+rVV10": {"on_each_member's_sign": {"agree": 1, "disagree": 1}, "on_each_pair's_order": {"agree": 1, "disagree": 0}, "mean_difference": 0.19, "mean_absolute_difference_as_percent_of_the_mean_size": 102.7, "mean_absolute_difference_in_changes_between_members_as_percent_of_their_mean_size": 0.0}}}]}